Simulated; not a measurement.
{"property": "migration barrier of a dopant or an impurity", "host": "Mo", "host_structure": "bcc", "guest": "Ni", "defect": "Ni on a site of Mo, paired with a vacancy of Mo", "definition": "The highest point of the lowest path that was found on which the guest can travel without end in at least one direction, counted from the defect's lowest form (a form is a relaxed local minimum). As for diffusion in equilibrium, the path needn't pass through that form, though a guest that starts there has to get out of it first. Only paths on which the vacancy stays within 4.5 Å of the guest's site count, so the path has any way that the vacancy needs round the guest as well as their exchange. It leaves out the energy to form the vacancy.", "method": "Plane-wave PAW DFT in our DFT code, on the host's r²SCAN lattice, with the supercell fixed and all atoms free. Forms were relaxed from many starts and joined by climbing-image elastic bands, in r²SCAN at 420 eV, in 128 sites with 2×2×2 k-points. In all it took 11 relaxations and 11 bands in r²SCAN. r²SCAN's barrier is from single points on the deciding structures, at 520 eV with 4×4×4 k-points. It has no spin polarisation. There is no zero-point, thermal, spin–orbit or added dispersion term.", "known_errors": "r²SCAN missed 10 measured activation energies of solutes in Cu and Al by 0.23 eV on average (at worst 0.56 too low). No other host was checked. The search can miss a lower form or path. A second one, with other random starts and twice the effort, moved 3 of 97 barriers by over 0.1 eV. VASP, on the same structures, came within 0.02 eV of 18 r²SCAN barriers of closed-shell defects in hosts with a gap, on average, and 0.11 at worst.", "migration_barrier_eV": {"r2SCAN": 1.32}, "r2SCAN_barrier_is_for_travel": "in all three dimensions", "highest_hop_in_which_the_guest_moves": {"top_over_the_lowest_form_eV": {"r2SCAN": 0.79}, "top_over_its_own_lower_end_in_r2SCAN_as_relaxed_eV": 0.73}, "diffusion_by_thermal_vacancies": {"about": "The activation energy is the formation energy, less the binding (positive if they attract), plus the migration barrier, all in r²SCAN.", "r2SCAN_vacancy_formation_eV": 3.07, "r2SCAN_binding_of_the_lowest_pair_eV": 0.23, "r2SCAN_activation_energy_eV": 4.15}, "directions": {"about": "These are r²SCAN's as relaxed, and those by extent count from form A. Directions and planes are in the conventional cell, and stand for their equivalents, which together may span more dimensions than one path does. All but the lowest had a lighter search, and so are upper bounds.", "r2SCAN_barriers_by_extent_of_travel_eV": {"in all three dimensions": 1.24}}, "path": {"about": "Structures and energies here are r²SCAN's as relaxed, before the final single points, and energies count from form A. A letter stands for all of a form's copies by symmetry, and a hop may be taken either way. Up to five of the lowest forms are listed, with those on the path. Other atoms than those named may lie well off their sites.", "forms": {"A": {"r2SCAN_energy_eV": 0.0, "is": "Ni on a site of Mo, with a site of Mo empty 2.7 Å from its own. Nearest to the guest are 7 Mo at 2.72 to 2.73 Å and 6 Mo at 3.08 to 3.10 Å."}, "B": {"r2SCAN_energy_eV": 0.24, "is": "Ni on a site of Mo, with a site of Mo empty 4.5 Å from its own. Nearest to the guest are 8 Mo at 2.73 to 2.75 Å and 6 Mo at 3.07 to 3.10 Å."}, "C": {"r2SCAN_energy_eV": 0.24, "is": "Ni on a site of Mo, with a site of Mo empty 3.1 Å from its own. Nearest to the guest are 8 Mo at 2.70 to 2.75 Å and 5 Mo at 3.08 to 3.14 Å."}}, "hops": [{"hop": 1, "between": ["A", "C"], "largest_moves": "Mo by 2.6 Å", "r2SCAN_energies_along_it_eV": [0.0, 0.3, 0.93, 1.24, 1.13, 0.92, 0.53, 0.24], "is_the_highest": true}, {"hop": 2, "between": ["A", "A"], "largest_moves": "Ni by 2.7 Å", "r2SCAN_energies_along_it_eV": [0.0, 0.12, 0.51, 0.73, 0.68, 0.3, 0.08, 0.0]}], "a_sequence_of_hops_that_repeats": [1, 1, 2], "at_the_highest_saddle": "Nearest to the guest are 13 Mo at 2.61 to 3.18 Å."}, "r2SCAN_as_relaxed_by_sites_in_the_supercell_eV": {"128": 1.24}, "structures": {"about": "The cells are the host's r²SCAN ones. The atoms are those within 4.5 Å of the guest, in Å from it, as r²SCAN relaxed them. The saddle needn't lie beside the lowest form.", "space_group": "Im-3m (229)", "conventional_cell_ang": [[3.151, 0.0, 0.0], [0.0, 3.151, 0.0], [0.0, 0.0, 3.151]], "supercell_ang": [[0.0, 12.605, 0.0], [12.605, 0.0, 0.0], [0.0, 0.0, -12.605]], "lowest_form": ["Ni 0.00 0.00 0.00", "Mo -1.56 1.58 1.56", "Mo -1.56 -1.56 -1.58", "Mo 1.58 -1.56 1.56", "Mo -1.57 -1.57 1.57", "Mo -1.56 1.58 -1.58", "Mo 1.58 1.58 1.56", "Mo 1.58 -1.56 -1.58", "Mo 3.08 0.03 -0.03", "Mo 0.03 0.03 -3.08", "Mo 0.03 3.08 -0.03", "Mo 0.00 -3.10 0.00", "Mo -3.10 0.00 0.00", "Mo 0.00 0.00 3.10", "Mo 3.14 0.01 -3.14", "Mo 3.14 3.14 -0.01", "Mo 0.01 3.14 -3.14", "Mo -3.15 -3.14 0.00", "Mo 0.00 -3.14 3.14", "Mo -3.14 0.00 3.14", "Mo 3.15 -3.14 -0.01", "Mo 0.01 -3.14 -3.15", "Mo -3.15 0.01 -3.15", "Mo 3.15 0.01 3.15", "Mo -3.15 3.15 -0.01", "Mo 0.01 3.15 3.15"], "highest_saddle": ["Ni 0.00 0.00 0.00", "Mo 0.55 0.55 -2.49", "Mo 1.53 1.53 1.48", "Mo 1.52 -1.64 1.49", "Mo -1.64 1.52 1.49", "Mo -1.64 -1.64 1.49", "Mo -1.58 -1.58 -1.67", "Mo 1.52 -1.69 -1.63", "Mo -1.69 1.52 -1.63", "Mo 2.99 -0.03 -0.12", "Mo -0.03 2.99 -0.12", "Mo -0.06 -0.06 3.04", "Mo -0.06 -3.17 -0.07", "Mo -3.17 -0.06 -0.07", "Mo 3.09 -0.05 3.06", "Mo -0.05 3.09 3.06", "Mo 3.09 3.09 -0.08", "Mo -3.20 -0.06 3.07", "Mo -0.06 -3.20 3.07", "Mo 3.09 -3.21 -0.07", "Mo -3.21 3.09 -0.07", "Mo 3.09 -0.06 -3.24", "Mo -0.06 3.09 -3.24"]}, "warnings_in_any_run_including_those_set_aside": {"cutoff_below_recommended": "The cutoff of 420 eV is below the recommended 500 eV."}, "run_times": ["a stretch of the search, which is many r²SCAN relaxations and elastic bands, in our DFT code, 2 runs (127 atoms): 2,766 to 6,645 s each on 32 vCPUs (AMD EPYC).", "r²SCAN single point, at the higher cutoff and on the finer mesh, in our DFT code, 4 runs (127 atoms): 329 to 399 s each on 16 vCPUs (AMD EPYC).", "r²SCAN single point, at the higher cutoff and on the finer mesh, in our DFT code, 4 runs (127 atoms): 555 to 670 s each on 32 vCPUs (AMD EPYC).", "r²SCAN relaxation and single point of a cell without the pair, in our DFT code, 3 runs (127 to 128 atoms): 394 to 580 s each on 16 vCPUs (AMD EPYC).", "r²SCAN relaxation and single point of a cell without the pair, in our DFT code, 3 runs (127 to 128 atoms): 544 to 689 s each on 32 vCPUs (AMD EPYC)."]}